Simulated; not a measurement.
{"formula": "La6FeAs2", "space_group": "P-62m", "property": "magnetic moments under pressure", "method": {"name": "r²SCAN+rVV10, from cells of slightly less and more volume with the shape and atoms relaxed, at 0 K", "program": "dft", "known_error": "In our tests of r²SCAN on three strongly magnetic metals, the net moment's fall with pressure was within 12% of the measured one in two of them, but three times too small in YFe₂, and in 29 crystals whose d ln m/d ln V was 1 or more, another meta-GGA found no magnetic order in half, and typically differed by a factor of two in the rest."}, "notes": ["The remaining notes are on the crystal's structure and ground state.", "r²SCAN puts the magnetic metals Cr, Fe and Co too low in energy beside many of their compounds, so one that has been made can seem unstable, most of all where that element is among its competing phases.", "r²SCAN+rVV10 can give a metal moments that are too large, or that the real one lacks, and can choose the wrong order."], "caution": "The crystal's structure or ground state is in some doubt; see the notes after the results.", "structure": {"cell": {"a": 8.043, "c": 4.452}, "sites": [["La", "3f", 0.436, 0, 0], ["La", "3g", 0.7664, 0, 0.5], ["Fe", "1a", 0, 0, 0], ["As", "2d", "1/3", "2/3", 0.5]], "relaxed_in": "r²SCAN+rVV10", "starting_structure": "a calculated one from the Alexandria database"}, "values": {"log_moment_slope_with_log_volume": 1.87, "hydrostatic_bulk_modulus_GPa": 49.8}, "ground_state": {"method": "r²SCAN+rVV10", "program": "dft", "energy_above_hull_meV_per_atom": 93, "magnetic_order": "antiferromagnetic"}, "notes_on_the_results": {"notes": ["With 2% less and more volume (steps of 0.02 in ln V), and the shape and atoms relaxed, in the same magnetic order, the pressure changes by +1.04 and −0.95 GPa, which is a bulk modulus of 49.8 GPa. Each 1% of volume changes a by 0.37% and c by 0.26%.", "The integral of the spin density's size, which is 0.55 μB per atom, changes by −3.66% when squeezed and by +3.81% when stretched, so d ln m/d ln V is 1.87.", "The remaining notes are on the crystal's structure and ground state.", "In its magnetic order, a distortion shifts atoms by up to 0.01 Å, which is averaged out in the structure that is given."]}, "run_times": {"this_property": ["r²SCAN+rVV10 relaxation in a fixed cell, 6 runs (18 atoms, 180 k-points, spin-polarised): from 64 s to 4.5 min (both of those: 3 steps) on 16 vCPUs, summing to 15 min."]}}